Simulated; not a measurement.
{"formula": "Nb6RuPt", "space_group": "Pm-3", "property": "relaxed structure and formation energy", "method": {"name": "r²SCAN", "program": "dft", "known_error": "On alloys and other crystals with few anions or none in our tests, it missed measured formation enthalpies by 0.05 eV per atom and volumes by 1.5% on average. Its competing phases and elements may have used any of our builds. Put on one zero, their energies agreed within 0.13 meV per atom in nine of ten, but about one magnetic run in fifty ended in another state."}, "notes": ["A learned potential took the relaxation's first steps, and DFT finished it. No distortion of lower symmetry was looked for, except any that an order of spins or orbitals brings, so the crystal may be unstable against one.", "The values with spin–orbit coupling rest on a further run, with no atom moved. All the others leave it out.", "The hull is built from a list of measured and predicted phases of these elements, in the same method. Most of those were relaxed by a learned potential and then loosely by DFT, which in a few left the potential's cell as it was.", "In our tests the cohesive energies of 22 transition metals missed by 0.4 eV per atom on average, and a compound carries its elements' errors in proportion.", "The states at the Fermi level are averaged over about 0.1 eV.", "The formation energy is relative to bcc Nb, hcp Ru and fcc Pt.", "Our list of phases has no other structure of this formula, so none was compared."], "structure": {"cell": {"a": 5.159}, "sites": [["Nb", "6f", 0.2476, 0, 0.5], ["Ru", "1a", 0, 0, 0], ["Pt", "1b", 0.5, 0.5, 0.5]], "relaxed_in": "r²SCAN", "before_relaxation": {"source": "a calculated one, made by putting other elements into a structure from the Materials Project or the Crystallography Open Database and relaxing it with the learned potential PET-OMat", "space_group": "Pm-3", "cell": {"a": 5.185}, "sites": [["Nb", "6f", 0.2472, 0, 0.5], ["Ru", "1a", 0, 0, 0], ["Pt", "1b", 0.5, 0.5, 0.5]]}}, "values": {"formation_energy_eV_per_atom": -0.365, "energy_above_hull_meV_per_atom": 0, "cohesive_energy_eV_per_atom": 6.69, "band_gap_eV": 0.0, "states_at_fermi_level_per_eV_per_atom": 0.57, "unenhanced_sommerfeld_coefficient_mJ_per_K2_per_mol_of_atoms": 1.34, "density_g_per_cm3": 10.32, "volume_Å3_per_atom": 17.16, "magnetic_order": "none", "formation_energy_with_spin_orbit_eV_per_atom": -0.371, "band_gap_with_spin_orbit_eV": 0.0, "states_at_fermi_level_with_spin_orbit_per_eV_per_atom": 0.58, "dimensions_of_bonding": 3, "is_polar": false, "nearest_neighbours_Å": {"Nb–Nb": 2.56, "Nb–Ru": 2.88, "Nb–Pt": 2.89}, "neighbours": {"Nb": "10 Nb (1 at 2.56, 1 at 2.60 and 8 at 3.16 Å), 2 Ru at 2.88 Å and 2 Pt at 2.89 Å", "Ru": "12 Nb at 2.88 Å [icosahedron]", "Pt": "12 Nb at 2.89 Å [icosahedron]"}, "lowest_mixture_of_other_formulas": [{"formula": "Nb3Pt", "space_group": "Pm-3n", "share_of_atoms": 0.5, "formation_energy_eV_per_atom": -0.457, "structure_is_from": "the Materials Project"}, {"formula": "Nb3Ru", "space_group": "P4/mmm", "share_of_atoms": 0.5, "formation_energy_eV_per_atom": -0.247, "structure_is_from": "OQMD"}], "energy_above_that_mixture_meV_per_atom": -13}, "notes_on_the_results": {"notes": ["The relaxed crystal is itself among the listed phases, one built by analogy with a form of Nb₆OsPt.", "No lower state came from starting with parallel spins."]}, "run_times": {"relaxation_and_ground_state": ["The learned potential PET-MAD, first guess at the structure, which DFT may not use (8 atoms): 11 s on 4 vCPUs (AMD EPYC).", "r²SCAN single point, 5 runs (8 atoms): from 6 s (250 k-points, light settings) to 12 s (250 k-points, spin-polarised, light settings) on 4 vCPUs (AMD EPYC), summing to 44 s.", "r²SCAN relaxation (8 atoms, 250 k-points, 5 steps): 12 s on 4 vCPUs (AMD EPYC).", "r²SCAN single point with band energies (8 atoms, 432 k-points, bands at 100 k-points): 17 s on 4 vCPUs (AMD EPYC).", "r²SCAN single point with density of states (8 atoms, 128 k-points, 1,024-point k-mesh for the density of states): 11 s on 4 vCPUs (AMD EPYC).", "r²SCAN+SOC single point with density of states (8 atoms, 128 k-points, 1,024-point k-mesh for the density of states): 9 s on 16 vCPUs (AMD EPYC).", "Together these used 8.7 vCPU-minutes."]}}